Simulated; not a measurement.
{"formula": "La3Pt3Sb4", "space_group": "I-43d", "property": "relaxed structure and formation energy", "method": {"name": "r²SCAN+rVV10", "program": "our DFT code"}, "notes": ["A learned potential took the relaxation's first steps, and DFT finished it. No distortion of lower symmetry was looked for, except any that an order of spins or orbitals brings, so the crystal may be unstable against one.", "The values with spin–orbit coupling rest on a further run, with no atom moved. All the others leave it out. In our tests on six compounds, our DFT code and VASP differed by 0.01 eV per atom on average in the coupling's effect on the formation energy.", "The hull is built from a list of measured and predicted phases of these elements, in the same method. Most of those were relaxed by a learned potential and then loosely by DFT, which in a few left the potential's cell as it was.", "In our tests the cohesive energies of 22 transition metals missed by 0.4 eV per atom on average, and a compound carries its elements' errors in proportion.", "The states at the Fermi level are averaged over about 0.1 eV.", "The formation energy is relative to double hcp La, fcc Pt and rhombohedral Sb.", "Our list of phases has no other structure of this formula, so none was compared."], "structure": {"cell": {"a": 10.003}, "sites": [["La", "12a", 0.375, 0, 0.25], ["Pt", "12b", 0.875, 0, 0.25], ["Sb", "16c", 0.0812, 0.0812, 0.0812]], "relaxed_in": "r²SCAN+rVV10", "before_relaxation": {"source": "a calculated one from the Alexandria database", "space_group": "I-43d", "cell": {"a": 10.066}, "sites": [["La", "12a", 0.375, 0, 0.25], ["Pt", "12b", 0.875, 0, 0.25], ["Sb", "16c", 0.0821, 0.0821, 0.0821]]}}, "values": {"formation_energy_eV_per_atom": -1.191, "energy_above_hull_meV_per_atom": 34, "cohesive_energy_eV_per_atom": 5.41, "band_gap_eV": 0.0, "states_at_fermi_level_per_eV_per_atom": 0.79, "unenhanced_sommerfeld_coefficient_mJ_per_K2_per_mol_of_atoms": 1.86, "density_g_per_cm3": 9.88, "volume_Å3_per_atom": 25.02, "magnetic_order": "none", "formation_energy_with_spin_orbit_eV_per_atom": -1.18, "band_gap_with_spin_orbit_eV": 0.0, "states_at_fermi_level_with_spin_orbit_per_eV_per_atom": 0.73, "dimensions_of_bonding": 3, "is_polar": false, "nearest_neighbours_Å": {"Pt–Sb": 2.79, "La–Pt": 3.06}, "neighbours": {"La": "4 Pt at 3.06 Å and 8 Sb (4 at 3.44 and 4 at 3.49 Å)", "Pt": "4 Sb at 2.79 Å and 4 La at 3.06 Å", "Sb": "3 Pt at 2.79 Å and 6 La (3 at 3.44 and 3 at 3.49 Å)"}, "shortest_distances_of_other_pairs_Å": {"Sb–Sb": 3.75}, "lowest_mixture_of_other_formulas": [{"formula": "LaPtSb", "space_group": "P6_3mc", "share_of_atoms": 0.75, "formation_energy_eV_per_atom": -1.325, "structure_is_by_analogy": true}, {"formula": "PtSb2", "space_group": "Pa-3", "share_of_atoms": 0.15, "formation_energy_eV_per_atom": -0.53, "structure_is_from": "the Materials Project"}, {"formula": "LaSb", "space_group": "Fm-3m", "share_of_atoms": 0.1, "formation_energy_eV_per_atom": -1.52, "structure_is_from": "the Materials Project"}], "energy_above_that_mixture_meV_per_atom": 34}, "notes_on_the_results": {"notes": ["The relaxed crystal is itself among the listed phases, one built by analogy with a form of Pr₃Pt₃Sb₄.", "No lower state came from starting with parallel or opposed spins."], "on_the_method": {"known_error": "On compounds with a large volume per atom in our tests, it missed measured formation enthalpies by 0.06 eV per atom and volumes by 1.7% on average. Its competing phases and elements may have used any of our builds. Put on one zero, their energies agreed within 0.13 meV per atom in nine of ten, but about one magnetic run in fifty ended in another state."}}, "run_times": {"relaxation_and_ground_state": ["The learned potential PET-MAD, first guess at the structure, which DFT may not use (20 atoms): 12 s on 4 vCPUs (AMD EPYC).", "Our DFT code, r²SCAN+rVV10 single point, 2 runs (20 atoms): 28 s (4×4×4 k-mesh, light settings) and 49 s (3×3×3 k-mesh, spin-polarised) on 4 vCPUs (Intel Xeon).", "Our DFT code, r²SCAN+rVV10 single point, 13 runs: from 9 s (20 atoms, 4×4×4 k-mesh, spin-polarised, light settings) to 2.4 min (40 atoms, 32 k-points, spin-polarised, light settings) on 16 vCPUs, summing to 7.8 min.", "Our DFT code, r²SCAN+rVV10 relaxation (20 atoms, 5×5×5 k-mesh, 4 steps): 12 s on 16 vCPUs (Intel Xeon).", "Our DFT code, r²SCAN+rVV10 single point with band energies, 2 runs (20 atoms, 5×5×5 k-mesh, bands at 29 k-points): 19 to 28 s each on 16 vCPUs.", "Our DFT code, r²SCAN+rVV10 single point with density of states (20 atoms, 32 k-points, 256-point k-mesh for the density of states): 25 s on 16 vCPUs (Intel Xeon).", "Our DFT code, r²SCAN+rVV10+SOC single point with density of states (20 atoms, 32 k-points, 256-point k-mesh for the density of states): 77 s on 16 vCPUs (Intel Xeon).", "Together these used 2.9 vCPU-hours."]}}